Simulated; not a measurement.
{"material": "amorphous Sc₂O₃ on Si", "family": "amorphous insulators on silicon, germanium and other cubic channels", "design": {"channel": "Si", "host": "Sc", "guest": null, "share": 0.2, "nitrogen": 0}, "what": "one periodic stack of amorphous Sc₂O₃ and Si(001), with two interfaces", "formula": "Sc46O85Si88", "method": "A stack is periodic, with two abrupt interfaces on Si(001), and has no native oxide, interlayer, hydrogen or fixed charge. The insulator has just enough extra anions to take the electrons of the faces' cut bonds. The insulator was melted and quenched between the faces by the learned potential PET-MAD, with every mass set to 25 u, under restraints that keep the channel whole, its back bonds free of anions, the anions apart and the film unpolarised. Then r²SCAN relaxed it for up to about eight steps at one k-point, with the channel's inner planes held, and lined up the two sides by the potentials at their atoms. The insulator's edges are medians over 6 cells of the glass alone, which PET-MAD quenched and r²SCAN relaxed. They are from PBE0 with 1/ε∞ of exact exchange, in one snapshot of PET-MAD's zero-point and 300 K vibrations. The channel's edges are HSE06's at r²SCAN's lattice, with the valence edge raised as spin–orbit coupling raises r²SCAN's. The code is our DFT code, but for the channel's lattice and spin–orbit shift and the glass's ε∞, which are VASP's.", "check_against_measurements": {"summary": "This method failed its check, against internal photoemission from one group on 12 channels and photoemission from seven groups on silicon. Between channels, a change in the insulator's conduction edge over the channel's valence edge was 0.68 eV off (root mean square), where 0.5 was allowed and predicting no change gives 0.70. A change of insulator was 0.69 eV off for electrons, against 0.64, and 0.87 for holes, against 0.92. Without silica, both were about twice as far off as predicting no change. Against internal photoemission, the conduction edges of insulators other than silica lay 0.5 eV too low on silicon, on average, and 0.5 eV too high on germanium. Barriers for holes were 0.7 eV too high on average, and Al₂O₃'s and HfO₂'s on silicon 0.9 to 2.3 eV too high. Nine of the alloy channels weren't compared, SiGe among them. The channel's gap, which the barrier for electrons subtracts, is unchecked, as are the density, the permittivity and the bonds.", "properties": {}}, "caveats": ["The potential feels no long-range field, and it sets where the ions near the interface end up, and so the interface's dipole. Melting eight pairs again in r²SCAN moved their mean barriers by up to 0.7 eV, and the standard errors leave that out.", "A stack has a gap if r²SCAN gives it over 0.3 eV at its one k-point. The others are averaged in, and the mean is unsound if they are the majority.", "By our own rule, a cell is partly crystallised if its cations' strongest Bragg peak is over half a perfect crystal's. Glassy ones have 0.15 to 0.4 of it, and some lie between.", "The hybrid's gaps of these glasses can miss those of real films by about 2 eV either way. Silica's is 9.9 eV against a measured 8.9 (Afanas'ev and Stesmans, 2000)."], "against_photoemission": "In this design's mean, the insulator's conduction edge over the channel's valence edge is 0.60 eV below one group's measured value, and the barrier for holes is 0.72 eV above what follows from that group's gap of the insulator.", "this_stack": {"electron_barrier_ev": 1.397, "hole_barrier_ev": 3.263, "r2scan_gap_at_one_k_point_ev": 1.105}, "mean_of_all_stacks": {"electron_barrier_ev": 1.386, "hole_barrier_ev": 3.274, "percent_with_a_gap": 100.0}, "partly_crystallised": false, "strongest_bragg_peak_of_the_cations": 0.374, "mean_atom_of_the_channel_faces": {"bonds_to_insulator_anions": 2.0, "bonds_to_insulator_cations": 0.0, "bonds_along_the_face": 0.0, "share_with_under_four_bonds": 0.0}, "largest_force_left_ev_angstrom": 0.426, "quench_ps": 13.8, "structure_from_learned_potential": {"lattice_angstrom": [[10.88, 0.0, 0.0], [0.0, 10.88, 0.0], [0.0, 0.0, 31.306]], "sites_fractional": [["Si", 0.9645, 0.9993, 0.4416], ["Si", 0.2766, 0.2702, 0.4242], ["Si", 0.994, 0.4707, 0.4364], ["Si", 0.255, 0.7714, 0.4408], ["Si", 0.472, 0.9712, 0.4399], ["Si", 0.7729, 0.2653, 0.4367], ["Si", 0.4721, 0.4907, 0.4349], ["Si", 0.7814, 0.7729, 0.4354], ["Si", 0.1254, 0.3752, 0.3862], ["Si", 0.3855, 0.1168, 0.39], ["Si", 0.1199, 0.8886, 0.3978], ["Si", 0.3636, 0.6322, 0.3928], ["Si", 0.6278, 0.3818, 0.3955], ["Si", 0.8672, 0.1244, 0.3901], ["Si", 0.6241, 0.8722, 0.3951], ["Si", 0.8877, 0.6261, 0.3944], ["Si", 0.9972, 0.2456, 0.3466], ["Si", 0.247, 0.0006, 0.3489], ["Si", 0.0074, 0.7545, 0.3501], ["Si", 0.2504, 0.505, 0.3464], ["Si", 0.5078, 0.2521, 0.3489], ["Si", 0.743, 0.9971, 0.3482], ["Si", 0.4997, 0.7491, 0.3494], ["Si", 0.7535, 0.5042, 0.3501], ["Si", 0.125, 0.125, 0.3041], ["Si", 0.375, 0.375, 0.3041], ["Si", 0.125, 0.625, 0.3041], ["Si", 0.375, 0.875, 0.3041], ["Si", 0.625, 0.125, 0.3041], ["Si", 0.875, 0.375, 0.3041], ["Si", 0.625, 0.625, 0.3041], ["Si", 0.875, 0.875, 0.3041], ["Si", 0.0, 0.0, 0.2606], ["Si", 0.25, 0.25, 0.2606], ["Si", 0.0, 0.5, 0.2606], ["Si", 0.25, 0.75, 0.2606], ["Si", 0.5, 0.0, 0.2606], ["Si", 0.75, 0.25, 0.2606], ["Si", 0.5, 0.5, 0.2606], ["Si", 0.75, 0.75, 0.2606], ["Si", 0.125, 0.375, 0.2172], ["Si", 0.375, 0.125, 0.2172], ["Si", 0.125, 0.875, 0.2172], ["Si", 0.375, 0.625, 0.2172], ["Si", 0.625, 0.375, 0.2172], ["Si", 0.875, 0.125, 0.2172], ["Si", 0.625, 0.875, 0.2172], ["Si", 0.875, 0.625, 0.2172], ["Si", 0.0, 0.25, 0.1738], ["Si", 0.25, 0.0, 0.1738], ["Si", 0.0, 0.75, 0.1738], ["Si", 0.25, 0.5, 0.1738], ["Si", 0.5, 0.25, 0.1738], ["Si", 0.75, 0.0, 0.1738], ["Si", 0.5, 0.75, 0.1738], ["Si", 0.75, 0.5, 0.1738], ["Si", 0.125, 0.125, 0.1303], ["Si", 0.375, 0.375, 0.1303], ["Si", 0.125, 0.625, 0.1303], ["Si", 0.375, 0.875, 0.1303], ["Si", 0.625, 0.125, 0.1303], ["Si", 0.875, 0.375, 0.1303], ["Si", 0.625, 0.625, 0.1303], ["Si", 0.875, 0.875, 0.1303], ["Si", 0.0048, 0.997, 0.0862], ["Si", 0.2491, 0.2507, 0.0839], ["Si", 0.0007, 0.501, 0.0855], ["Si", 0.2488, 0.7482, 0.0883], ["Si", 0.5004, 0.006, 0.0848], ["Si", 0.7503, 0.2452, 0.0863], ["Si", 0.5067, 0.4951, 0.0877], ["Si", 0.747, 0.7509, 0.0859], ["Si", 0.1333, 0.388, 0.0395], ["Si", 0.3731, 0.1244, 0.0377], ["Si", 0.1255, 0.8648, 0.0423], ["Si", 0.3788, 0.6232, 0.0486], ["Si", 0.6238, 0.3668, 0.0419], ["Si", 0.8784, 0.1211, 0.0433], ["Si", 0.6355, 0.889, 0.0418], ["Si", 0.8656, 0.6181, 0.0423], ["Si", 0.9933, 0.2617, 0.0035], ["Si", 0.2763, 0.9596, 0.9983], ["Si", 0.9801, 0.7519, 0.0001], ["Si", 0.2833, 0.5038, 0.9954], ["Si", 0.4761, 0.2773, 0.9954], ["Si", 0.7893, 0.9785, 0.9933], ["Si", 0.494, 0.7615, 0.0097], ["Si", 0.7704, 0.4637, 0.9977], ["O", 0.1883, 0.717, 0.4825], ["O", 0.9218, 0.8061, 0.7312], ["Sc", 0.6354, 0.6117, 0.5163], ["Sc", 0.3127, 0.587, 0.6057], ["O", 0.0921, 0.433, 0.7415], ["O", 0.8965, 0.353, 0.4491], ["O", 0.476, 0.6533, 0.8048], ["O", 0.9326, 0.6134, 0.5558], ["Sc", 0.5699, 0.6874, 0.7484], ["O", 0.7468, 0.6675, 0.6334], ["O", 0.2385, 0.173, 0.8683], ["O", 0.7485, 0.3889, 0.6245], ["Sc", 0.4001, 0.1818, 0.8306], ["O", 0.0742, 0.2701, 0.8046], ["Sc", 0.8238, 0.637, 0.8381], ["O", 0.9795, 0.0861, 0.4845], ["O", 0.6566, 0.7458, 0.56], ["O", 0.2626, 0.5873, 0.9516], ["Sc", 0.7672, 0.2115, 0.6481], ["O", 0.1794, 0.2518, 0.6895], ["O", 0.016, 0.0556, 0.8754], ["O", 0.3761, 0.3879, 0.9849], ["O", 0.5015, 0.8618, 0.7421], ["O", 0.1727, 0.2773, 0.5427], ["O", 0.7308, 0.665, 0.7169], ["Sc", 0.8345, 0.0762, 0.8893], ["O", 0.0862, 0.3957, 0.9063], ["Sc", 0.8753, 0.4422, 0.573], ["O", 0.3593, 0.3977, 0.7333], ["O", 0.9478, 0.5605, 0.6853], ["O", 0.6411, 0.4314, 0.7142], ["Sc", 0.0836, 0.6912, 0.6481], ["O", 0.4429, 0.7078, 0.8874], ["O", 0.5533, 0.6847, 0.9716], ["O", 0.4993, 0.5424, 0.482], ["O", 0.1354, 0.6752, 0.7583], ["O", 0.2698, 0.5174, 0.5466], ["O", 0.727, 0.4804, 0.9474], ["Sc", 0.1131, 0.0775, 0.8164], ["Sc", 0.1737, 0.3587, 0.8511], ["O", 0.6737, 0.1778, 0.5694], ["Sc", 0.3801, 0.9747, 0.7705], ["O", 0.3695, 0.8659, 0.452], ["O", 0.418, 0.6531, 0.7109], ["Sc", 0.9616, 0.9925, 0.6288], ["O", 0.692, 0.7107, 0.8777], ["Sc", 0.6159, 0.3058, 0.8997], ["O", 0.0304, 0.675, 0.9605], ["Sc", 0.3881, 0.818, 0.6819], ["O", 0.3669, 0.0058, 0.6975], ["Sc", 0.8882, 0.0924, 0.7273], ["Sc", 0.6023, 0.611, 0.9176], ["O", 0.7271, 0.2039, 0.4814], ["Sc", 0.2085, 0.0801, 0.672], ["O", 0.1933, 0.8029, 0.6851], ["Sc", 0.1408, 0.1064, 0.9175], ["O", 0.2055, 0.552, 0.8478], ["O", 0.1554, 0.6845, 0.5912], ["Sc", 0.0524, 0.3972, 0.6775], ["Sc", 0.5739, 0.1748, 0.516], ["O", 0.3718, 0.3764, 0.4465], ["O", 0.9319, 0.2821, 0.5418], ["Sc", 0.9554, 0.6252, 0.7471], ["O", 0.8701, 0.5114, 0.7893], ["Sc", 0.5228, 0.3047, 0.7196], ["Sc", 0.5601, 0.7988, 0.8391], ["Sc", 0.3114, 0.3649, 0.5156], ["O", 0.5125, 0.0346, 0.4839], ["Sc", 0.9027, 0.3972, 0.916], ["O", 0.7302, 0.9935, 0.7496], ["O", 0.5365, 0.4662, 0.884], ["Sc", 0.094, 0.8731, 0.7363], ["Sc", 0.667, 0.1148, 0.8001], ["O", 0.0505, 0.0178, 0.6959], ["Sc", 0.4021, 0.5377, 0.8455], ["O", 0.5172, 0.1504, 0.7616], ["O", 0.9006, 0.1566, 0.6072], ["O", 0.8713, 0.8843, 0.4537], ["O", 0.2038, 0.5395, 0.6624], ["O", 0.3809, 0.8478, 0.9869], ["Sc", 0.9257, 0.3462, 0.7699], ["O", 0.2335, 0.9738, 0.9484], ["O", 0.8903, 0.3674, 0.9847], ["Sc", 0.147, 0.733, 0.8219], ["O", 0.2184, 0.2266, 0.4689], ["O", 0.1731, 0.7591, 0.887], ["Sc", 0.8367, 0.1137, 0.5461], ["O", 0.8013, 0.2628, 0.8922], ["O", 0.0188, 0.3971, 0.6148], ["O", 0.5727, 0.2044, 0.8504], ["O", 0.9016, 0.2751, 0.7003], ["O", 0.7604, 0.9922, 0.8394], ["O", 0.5986, 0.1843, 0.6761], ["Sc", 0.5722, 0.712, 0.6144], ["Sc", 0.8392, 0.7608, 0.579], ["Sc", 0.589, 0.0107, 0.7032], ["O", 0.2708, 0.1323, 0.782], ["O", 0.9183, 0.5561, 0.8856], ["O", 0.7664, 0.0308, 0.9461], ["O", 0.7344, 0.693, 0.4748], ["Sc", 0.0493, 0.2647, 0.4928], ["O", 0.1313, 0.0751, 0.6156], ["Sc", 0.1199, 0.6173, 0.5305], ["O", 0.8065, 0.0243, 0.6715], ["Sc", 0.0971, 0.5921, 0.9082], ["O", 0.9368, 0.8068, 0.6373], ["O", 0.0455, 0.19, 0.9622], ["Sc", 0.3114, 0.763, 0.9258], ["Sc", 0.7567, 0.5203, 0.6763], ["O", 0.959, 0.7484, 0.8174], ["O", 0.5038, 0.5342, 0.6008], ["O", 0.8752, 0.9425, 0.5692], ["O", 0.7077, 0.4613, 0.5429], ["Sc", 0.5949, 0.3827, 0.5827], ["O", 0.3472, 0.3605, 0.8267], ["O", 0.4673, 0.3052, 0.5403], ["Sc", 0.266, 0.5626, 0.7221], ["O", 0.9853, 0.0079, 0.7772], ["O", 0.5382, 0.2363, 0.9512], ["Sc", 0.8361, 0.8843, 0.7906], ["O", 0.3932, 0.7463, 0.6233], ["Sc", 0.2194, 0.294, 0.7509], ["Sc", 0.0682, 0.2375, 0.5905], ["O", 0.4695, 0.9695, 0.8259], ["O", 0.0653, 0.4732, 0.483], ["O", 0.7019, 0.7548, 0.7977], ["O", 0.8868, 0.8649, 0.9876], ["O", 0.8104, 0.2111, 0.7785], ["O", 0.2062, 0.8964, 0.7928], ["Sc", 0.7845, 0.8062, 0.6797], ["O", 0.5985, 0.8559, 0.6644]]}, "structure_after_r2scan": {"lattice_angstrom": [[10.88, 0.0, 0.0], [0.0, 10.88, 0.0], [0.0, 0.0, 31.306]], "sites_fractional": [["Si", 0.9643, 0.0065, 0.4402], ["Si", 0.2733, 0.2736, 0.4254], ["Si", 0.9947, 0.4729, 0.4361], ["Si", 0.2552, 0.7735, 0.4381], ["Si", 0.4723, 0.9713, 0.437], ["Si", 0.7719, 0.2701, 0.4358], ["Si", 0.4718, 0.4934, 0.4339], ["Si", 0.7822, 0.7772, 0.436], ["Si", 0.1251, 0.3776, 0.386], ["Si", 0.3821, 0.1204, 0.3904], ["Si", 0.1188, 0.8917, 0.397], ["Si", 0.3629, 0.6326, 0.3917], ["Si", 0.6266, 0.3846, 0.3951], ["Si", 0.8656, 0.1288, 0.3895], ["Si", 0.6249, 0.8721, 0.3944], ["Si", 0.8864, 0.6285, 0.3951], ["Si", 0.9978, 0.247, 0.3463], ["Si", 0.2473, 0.0014, 0.3484], ["Si", 0.0068, 0.7553, 0.3499], ["Si", 0.251, 0.5051, 0.3457], ["Si", 0.5071, 0.2526, 0.3488], ["Si", 0.744, 0.9977, 0.3478], ["Si", 0.5002, 0.749, 0.3488], ["Si", 0.7544, 0.5054, 0.3498], ["Si", 0.125, 0.125, 0.3041], ["Si", 0.375, 0.375, 0.3041], ["Si", 0.125, 0.625, 0.3041], ["Si", 0.375, 0.875, 0.3041], ["Si", 0.625, 0.125, 0.3041], ["Si", 0.875, 0.375, 0.3041], ["Si", 0.625, 0.625, 0.3041], ["Si", 0.875, 0.875, 0.3041], ["Si", 0.0, 0.0, 0.2606], ["Si", 0.25, 0.25, 0.2606], ["Si", 0.0, 0.5, 0.2606], ["Si", 0.25, 0.75, 0.2606], ["Si", 0.5, 0.0, 0.2606], ["Si", 0.75, 0.25, 0.2606], ["Si", 0.5, 0.5, 0.2606], ["Si", 0.75, 0.75, 0.2606], ["Si", 0.125, 0.375, 0.2172], ["Si", 0.375, 0.125, 0.2172], ["Si", 0.125, 0.875, 0.2172], ["Si", 0.375, 0.625, 0.2172], ["Si", 0.625, 0.375, 0.2172], ["Si", 0.875, 0.125, 0.2172], ["Si", 0.625, 0.875, 0.2172], ["Si", 0.875, 0.625, 0.2172], ["Si", 0.0, 0.25, 0.1738], ["Si", 0.25, 0.0, 0.1738], ["Si", 0.0, 0.75, 0.1738], ["Si", 0.25, 0.5, 0.1738], ["Si", 0.5, 0.25, 0.1738], ["Si", 0.75, 0.0, 0.1738], ["Si", 0.5, 0.75, 0.1738], ["Si", 0.75, 0.5, 0.1738], ["Si", 0.125, 0.125, 0.1303], ["Si", 0.375, 0.375, 0.1303], ["Si", 0.125, 0.625, 0.1303], ["Si", 0.375, 0.875, 0.1303], ["Si", 0.625, 0.125, 0.1303], ["Si", 0.875, 0.375, 0.1303], ["Si", 0.625, 0.625, 0.1303], ["Si", 0.875, 0.875, 0.1303], ["Si", 0.0043, 0.9967, 0.0864], ["Si", 0.2507, 0.2497, 0.0849], ["Si", 0.0012, 0.4993, 0.0854], ["Si", 0.2464, 0.7507, 0.0878], ["Si", 0.5039, 0.0028, 0.0856], ["Si", 0.7496, 0.2458, 0.0869], ["Si", 0.5042, 0.4984, 0.088], ["Si", 0.7461, 0.7512, 0.0861], ["Si", 0.1322, 0.3806, 0.0392], ["Si", 0.3789, 0.1248, 0.0409], ["Si", 0.1248, 0.869, 0.0411], ["Si", 0.3763, 0.6258, 0.0479], ["Si", 0.6228, 0.3698, 0.0436], ["Si", 0.8738, 0.1169, 0.0439], ["Si", 0.6336, 0.8852, 0.0398], ["Si", 0.8668, 0.6215, 0.0434], ["Si", 0.9806, 0.2613, 0.0043], ["Si", 0.2709, 0.979, 0.9996], ["Si", 0.9805, 0.7523, 0.0003], ["Si", 0.2852, 0.4935, 0.9976], ["Si", 0.4813, 0.2734, 0.9976], ["Si", 0.7889, 0.9756, 0.9931], ["Si", 0.4813, 0.7698, 0.007], ["Si", 0.7656, 0.4711, 0.0002], ["O", 0.1905, 0.7203, 0.4806], ["O", 0.9434, 0.7859, 0.7361], ["Sc", 0.6325, 0.6232, 0.5168], ["Sc", 0.326, 0.5894, 0.6039], ["O", 0.1259, 0.4561, 0.7425], ["O", 0.8957, 0.357, 0.449], ["O", 0.4945, 0.6505, 0.8005], ["O", 0.9449, 0.6228, 0.556], ["Sc", 0.5819, 0.7001, 0.7456], ["O", 0.7828, 0.6203, 0.6294], ["O", 0.2565, 0.1943, 0.8655], ["O", 0.7398, 0.378, 0.6214], ["Sc", 0.4106, 0.2061, 0.8274], ["O", 0.0845, 0.2734, 0.8022], ["Sc", 0.847, 0.6238, 0.8412], ["O", 0.9795, 0.0932, 0.4832], ["O", 0.6618, 0.7397, 0.5668], ["O", 0.2647, 0.5727, 0.9525], ["Sc", 0.7432, 0.2162, 0.6543], ["O", 0.1826, 0.2519, 0.6942], ["O", 0.0365, 0.0782, 0.8767], ["O", 0.3793, 0.3813, 0.9849], ["O", 0.5081, 0.8767, 0.7292], ["O", 0.1621, 0.2861, 0.5461], ["O", 0.7125, 0.6148, 0.7124], ["Sc", 0.8552, 0.0772, 0.893], ["O", 0.1075, 0.3695, 0.907], ["Sc", 0.8655, 0.4622, 0.5761], ["O", 0.3798, 0.3906, 0.7267], ["O", 0.9604, 0.5701, 0.6906], ["O", 0.6821, 0.3458, 0.7027], ["Sc", 0.0869, 0.6723, 0.6435], ["O", 0.4532, 0.6938, 0.8818], ["O", 0.5167, 0.6965, 0.9632], ["O", 0.5053, 0.551, 0.4796], ["O", 0.1758, 0.6858, 0.7664], ["O", 0.2775, 0.5212, 0.5453], ["O", 0.7211, 0.484, 0.9498], ["Sc", 0.1316, 0.0805, 0.8189], ["Sc", 0.1797, 0.369, 0.8483], ["O", 0.6601, 0.1789, 0.5664], ["Sc", 0.3953, 0.981, 0.7701], ["O", 0.3705, 0.8661, 0.4495], ["O", 0.4328, 0.6543, 0.7099], ["Sc", 0.9476, 0.9988, 0.6313], ["O", 0.7068, 0.6888, 0.8778], ["Sc", 0.6231, 0.2977, 0.9018], ["O", 0.0274, 0.6695, 0.9611], ["Sc", 0.3735, 0.8097, 0.6831], ["O", 0.2884, 0.9656, 0.7118], ["Sc", 0.8988, 0.0928, 0.7329], ["Sc", 0.6035, 0.5995, 0.9171], ["O", 0.7245, 0.21, 0.4806], ["Sc", 0.1911, 0.0834, 0.6742], ["O", 0.1928, 0.7545, 0.6874], ["Sc", 0.1478, 0.1643, 0.9182], ["O", 0.2199, 0.5553, 0.8515], ["O", 0.1722, 0.6894, 0.5897], ["Sc", 0.0681, 0.3994, 0.6816], ["Sc", 0.568, 0.1755, 0.5118], ["O", 0.3706, 0.3804, 0.4465], ["O", 0.9225, 0.292, 0.5446], ["Sc", 0.0066, 0.6148, 0.7549], ["O", 0.8916, 0.5095, 0.7912], ["Sc", 0.5269, 0.2734, 0.7182], ["Sc", 0.5834, 0.7823, 0.8384], ["Sc", 0.3032, 0.3637, 0.5156], ["O", 0.5163, 0.0302, 0.4814], ["Sc", 0.9199, 0.3764, 0.9209], ["O", 0.7505, 0.9818, 0.7537], ["O", 0.5392, 0.4555, 0.8819], ["Sc", 0.1227, 0.8739, 0.7378], ["Sc", 0.6688, 0.089, 0.8058], ["O", 0.0418, 0.0056, 0.6956], ["Sc", 0.4144, 0.5389, 0.842], ["O", 0.5193, 0.1509, 0.7674], ["O", 0.883, 0.1637, 0.6104], ["O", 0.8726, 0.8905, 0.4518], ["O", 0.2175, 0.5248, 0.658], ["O", 0.3686, 0.8619, 0.9838], ["Sc", 0.9238, 0.3363, 0.7739], ["O", 0.2255, 0.0421, 0.9559], ["O", 0.8851, 0.3773, 0.9891], ["Sc", 0.1707, 0.7447, 0.8289], ["O", 0.2135, 0.2349, 0.4708], ["O", 0.1911, 0.7558, 0.8945], ["Sc", 0.8263, 0.1225, 0.5494], ["O", 0.8073, 0.2612, 0.893], ["O", 0.0018, 0.4067, 0.6216], ["O", 0.5778, 0.1942, 0.8528], ["O", 0.9266, 0.2927, 0.7097], ["O", 0.7865, 0.9842, 0.8431], ["O", 0.5749, 0.1417, 0.6746], ["Sc", 0.5956, 0.6885, 0.622], ["Sc", 0.8449, 0.7649, 0.5797], ["Sc", 0.6435, 0.9799, 0.6989], ["O", 0.2856, 0.1377, 0.7824], ["O", 0.9391, 0.5328, 0.8867], ["O", 0.7657, 0.0305, 0.9461], ["O", 0.7391, 0.7079, 0.4787], ["Sc", 0.0417, 0.2702, 0.4951], ["O", 0.1133, 0.0863, 0.618], ["Sc", 0.1276, 0.6217, 0.5291], ["O", 0.8093, 0.0519, 0.6773], ["Sc", 0.108, 0.5905, 0.9118], ["O", 0.9478, 0.8031, 0.6366], ["O", 0.9998, 0.2084, 0.9557], ["Sc", 0.3397, 0.7372, 0.9292], ["Sc", 0.784, 0.4813, 0.6769], ["O", 0.9825, 0.7394, 0.8227], ["O", 0.5074, 0.5257, 0.603], ["O", 0.8683, 0.9495, 0.5721], ["O", 0.7066, 0.4717, 0.5419], ["Sc", 0.594, 0.3786, 0.5785], ["O", 0.3468, 0.3737, 0.8152], ["O", 0.4632, 0.3069, 0.5368], ["Sc", 0.2802, 0.5628, 0.7185], ["O", 0.0063, 0.0017, 0.7786], ["O", 0.5438, 0.2328, 0.9532], ["Sc", 0.8609, 0.8747, 0.7936], ["O", 0.4172, 0.7478, 0.6261], ["Sc", 0.2384, 0.3038, 0.7536], ["Sc", 0.0495, 0.2489, 0.5929], ["O", 0.5172, 0.947, 0.8179], ["O", 0.0663, 0.4762, 0.4828], ["O", 0.7223, 0.7474, 0.7956], ["O", 0.8862, 0.8623, 0.985], ["O", 0.8134, 0.1997, 0.7829], ["O", 0.226, 0.9082, 0.8009], ["Sc", 0.8297, 0.7401, 0.6831], ["O", 0.6723, 0.8262, 0.6648]]}, "definitions": "The barrier for holes is the channel's valence edge less the insulator's, and that for electrons is the insulator's conduction edge less the channel's. By our own rule, the glass's valence edge passes over one filled level for every 20 anions, which in oxides usually puts it 0.2 to 0.7 eV under the highest, and with nitrogen can put it further. Its conduction edge passes over up to as many empty levels that are spread over fewer than ten atoms.", "run_times": ["r²SCAN and HSE06 on the channel's crystal in our DFT code (8 atoms): 26 s on 16 vCPUs (Intel Xeon).", "melt, quench and vibrations of the glass with PET-MAD, 6 runs (105 atoms): 959 to 2,937 s each on 4 vCPUs (AMD EPYC, Intel Xeon).", "r²SCAN relaxation of the glass in our DFT code, 6 runs (105 atoms): 75 to 466 s each on 16 vCPUs (AMD EPYC, Intel Xeon).", "levels of the glass in our DFT code, once with HSE06 and twice with dielectric-dependent PBE0, 6 runs (105 atoms): 253 to 497 s each on 16 vCPUs (AMD EPYC).", "melt and quench of the insulator on the channel with PET-MAD, 10 runs (219 atoms): 608 to 1,279 s each on 16 vCPUs (AMD EPYC, Intel Xeon).", "r²SCAN relaxation of the stack in our DFT code, 10 runs (219 atoms): 92 to 233 s each on 16 vCPUs (AMD EPYC, Intel Xeon)."]}